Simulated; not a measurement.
{"formula": "Y2IrPdSi4", "space_group": "Amm2", "property": "optical response and colour of a metal", "method": {"name": "r²SCAN", "program": "dft", "known_error": "In our tests on 21 metals, its reflectance near 633 nm missed the measured one by 4 percentage points in the median, but by 19 to 28 in copper, TiN and AuAl₂, and in an earlier test by 38 in VN."}, "notes": ["The spectrum is that of independent particles, without local fields or spin–orbit coupling. The free electrons' damping isn't calculated, but taken as 0.1 eV. The transitions between bands are smeared by 0.1 eV, and their lifetimes, which would smooth peaks and dips, are left out.", "A reflectance is a flat surface's at normal incidence, and the colour is that of its mirror reflection in daylight. They and ε are means over polarisations. The film is free-standing and has that mean ε, and the sunlight is AM1.5G. The sphere is far smaller than the wavelength, and a value for a range is a mean over photon energy.", "The lowest plasmon is taken as the first energy at which ε₁ rises through zero with an ε₂ under 2, or under 5 if that zero is sharp. The strongest peak of energy loss can lie far higher. Over 8 eV ε₁ often grazes zero, so the plasmon can be many eV wide, and another zero could have counted. Its energy hasn't been tested against measurement."], "values": {"unscreened_plasma_energy_of_free_electrons_eV": 4.82, "least_unscreened_plasma_energy_over_polarisations_eV": 2.71, "polarisation_of_plasmon_and_onset": "along b", "lowest_plasmon_eV": 17.53, "interband_onset_eV": null, "reflectance_percent": {"450 nm": 44, "550 nm": 52, "633 nm": 49, "650 nm": 49}, "permittivity_at_633_nm": {"ε1": 0.91, "ε2": 13}, "interband_ε2": {"0.5 eV": 47, "0.75 eV": 38, "1 eV": 29, "1.25 eV": 21, "1.5 eV": 17, "2 eV": 13, "3 eV": 11, "5 eV": 7.6}, "colour_CIELAB": {"L*": 76, "a*": -4, "b*": 6, "C*": 7}, "sunlight_absorbed_by_an_opaque_piece_percent": 43, "daylight_through_a_10_nm_film_percent": 30, "width_of_hyperbolic_range_eV": 0.0, "absorption_of_a_small_sphere_in_water_um2_per_um3": {"400 to 700 nm": 19, "700 to 1350 nm": 7.0}, "mean_interband_ε2_from_800_to_2500_nm": 29}, "structure": {"cell": {"a": 4.156, "b": 4.124, "c": 16.744}, "sites": [["Y", "2a", 0, 0, 0], ["Y", "2b", 0.5, 0, 0.2092], ["Ir", "2a", 0, 0, 0.7837], ["Pd", "2b", 0.5, 0, 0.4317], ["Si", "2a", 0, 0, 0.3554], ["Si", "2a", 0, 0, 0.6443], ["Si", "2b", 0.5, 0, 0.5724], ["Si", "2b", 0.5, 0, 0.8537]], "relaxed_in": "r²SCAN", "starting_structure": "a calculated one from the Open Quantum Materials Database"}, "ground_state": {"method": "r²SCAN", "program": "dft", "energy_above_hull_meV_per_atom": 43, "magnetic_order": "none"}, "notes_on_the_results": {"notes": ["The free electrons' plasma energy is 4.82 eV (5.6 along a, 5.6 along b and 2.7 along c). The plasmon is given for light polarised along b, where the crystal conducts best. That polarisation's ε₁ first rises through zero at 1.72 eV, but with an ε₂ of 12 that is too damped to count as a plasmon. The lowest zero that is sharp, or has little loss, is the plasmon at 17.53 eV.", "For light polarised along b, the ε₂ of the transitions between bands is already over 1 at 0.3 eV, the lowest energy that is looked at, so no onset is given. A clear window, in which it stays under 1 just above the plasmon, is looked for only where the plasmon lies under 5 eV.", "At 633 nm, by axis, ε is −8.2 + 14i along a, 2.4 + 12i along b and 8.5 + 15i along c. Depending on the polarisation, it reflects 62% along a, 41% along b and 43% along c, a contrast of 21 points.", "The absorption of a small sphere of it in water has no strong, clear peak between 0.5 and 5 eV, but rises to 59 μm² per μm³ by 5 eV. The sphere's plasmon needs ε₁ near −3.5 and a small ε₂.", "From 4.96 eV to 7.21 eV, ε₁ is negative for one polarisation and positive for another, and that is the widest of several such stretches. But to count as hyperbolic it has to be larger in size than ε₂ in both, and no such range is 0.05 eV wide. Within that stretch it comes nearest at 5.80 eV, where ε is 0.05 + 6.7i along a, 1.6 + 7.2i along b and −1.6 + 8.2i along c."]}, "run_times": {"this_property": ["r²SCAN single point with independent-particle optics (8 atoms, 540 k-points, 270-point k-mesh for the optics, 101 bands, k·p interpolation between the k-points): 1.8 min on 4 vCPUs (AMD EPYC)."]}}